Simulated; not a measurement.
{"formula": "Sc2CrGa3", "space_group": "P6_3/mmc", "property": "orbital make-up of the electronic states", "method": {"name": "r²SCAN, with Löwdin's projections of the states", "program": "our DFT code", "known_error": "In our tests on 61 crystals, our DFT code and VASP agreed within 0.05 eV on a centre and 1 point on a share nine times in ten, but another choice of orbitals often changes a share by 10 to 60% of itself, and typically moves a centre by 0.1 eV, or by 0.3 for an early metal's d and 0.7 for a metal's p."}, "notes": ["Our DFT code projects the states on free atoms' orbitals, made orthogonal by Löwdin's method, and our own script averages over energy, so counts and shares are approximate.", "A shell's centre is the mean energy of the middle 80% of its filled states, over all its element's atoms, and its marks are the means around their 10% and 90% points. Its count includes its share of the bonds, so a formally empty shell has one too.", "Energies are from the Fermi level, and states are counted down to −17 eV. A shell may have gaps between its marks, so its centre is a mean and needn't be a level. Weight in a distant band can pull a mark far out, and the centre too.", "Densities of states are of both spins, and are converged to about 5%, except beside narrow peaks and in dips. Those at the Fermi level are averaged over about 0.1 eV, so beside a steep edge they take in its tail.", "The rest of the states lies in shells that aren't named, such as most elements' outer s, or in no orbital, as between the atoms. Most metals' empty p shells aren't projected on, so their neighbours' counts and shares take in part of that weight.", "The d shell of Sc is wide enough to take in part of the neighbours' states, so its weight in the filled states and at the Fermi level can be too high.", "The remaining notes are on the crystal's structure and ground state.", "r²SCAN puts the magnetic metals Cr, Fe and Co too low in energy beside many of their compounds, so one that has been made can seem unstable, most of all where that element is among its competing phases.", "r²SCAN can give a metal moments that are too large, or that the real one lacks, and can choose the wrong order."], "structure": {"cell": {"a": 5.357, "c": 8.303}, "sites": [["Sc", "4f", "1/3", "2/3", 0.0563], ["Cr", "2a", 0, 0, 0], ["Ga", "6h", 0.8304, 0.6608, 0.25]], "relaxed_in": "r²SCAN", "starting_structure": "a calculated one from the Alexandria database"}, "values": {"filled_shells": {"Sc 3d": {"electrons_per_atom": 1.8, "centre_eV": -1.68, "lower_mark_eV": -5.2, "upper_mark_eV": -0.3}, "Cr 3d": {"electrons_per_atom": 5.0, "centre_eV": -2.08, "lower_mark_eV": -3.8, "upper_mark_eV": -0.9}, "Ga 4s": {"electrons_per_atom": 1.1, "centre_eV": -6.88, "lower_mark_eV": -9.8, "upper_mark_eV": -2.8}, "Ga 4p": {"electrons_per_atom": 2.5, "centre_eV": -3.23, "lower_mark_eV": -7.7, "upper_mark_eV": -0.9}}, "states_at_the_fermi_level_per_eV_per_atom": 0.24, "mean_states_per_eV_per_atom_in_ranges_from_the_fermi_level": {"−1.5 to 0 eV": 0.62, "−0.3 to 0 eV": 0.38, "0 to 0.3 eV": 0.32, "0 to 1.5 eV": 0.71}, "shares_at_the_fermi_level_percent": {"Sc 3d": 52, "Cr 3d": 22, "Ga 4p": 13, "Ga 4s": 3, "the rest": 10}, "states_at_the_fermi_level_per_eV_per_atom_of_its_element": {"Sc 3d": 0.38, "Cr 3d": 0.33, "Ga 4s": 0.015, "Ga 4p": 0.061}}, "ground_state": {"method": "r²SCAN", "program": "our DFT code", "energy_above_hull_meV_per_atom": 21, "magnetic_order": "ferromagnetic"}, "notes_on_the_results": {"notes": ["Within 1.5 eV of the Fermi level the density of states, per eV and atom and averaged over about 0.1 eV, is highest (1.08) at +0.65 eV. Within 1.5 eV of the Fermi level it is lowest (0.24) at the Fermi level."]}, "run_times": {"this_property": ["Our DFT code, r²SCAN single point with density of states (12 atoms, 320 k-points, 1,568-point k-mesh for the density of states, spin-polarised): 34 s on 16 vCPUs (AMD EPYC)."]}}